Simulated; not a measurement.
{"formula": "BiCu2RuO6", "space_group": "C2/c", "property": "relaxed structure and formation energy", "method": {"name": "r²SCAN", "program": "dft", "known_error": "On oxides and halides in our tests, it missed measured formation enthalpies by 0.07 eV per atom and volumes by 1% on average. Its competing phases and elements may have used any of our builds. Put on one zero, their energies agreed within 0.13 meV per atom in nine of ten, but about one magnetic run in fifty ended in another state."}, "notes": ["The values with spin–orbit coupling rest on a further run, with no atom moved and the spins started along c. All the others leave it out. In our tests on four compounds of Pb, formation energies lay 0.12 eV per atom below measured enthalpies on average without the coupling, and 0.03 below with it.", "The hull is built from a list of measured and predicted phases of these elements, in the same method. Most of those were relaxed by a learned potential and then loosely by DFT, which in a few left the potential's cell as it was.", "In our tests the cohesive energies of 22 transition metals missed by 0.4 eV per atom on average, and a compound carries its elements' errors in proportion.", "Without spin–orbit coupling, which lowers free atoms of Tl, Pb, Bi and Po, the cohesive energy is too high.", "A label such as O1 counts that element's sites, in the structure's order.", "Our list of phases has no other structure of this formula, so none was compared.", "r²SCAN binds monovalent Cu in oxides too weakly against divalent Cu and the metal, by about 0.1 eV for each Cu atom in our test against measurement. So it makes Cu₂O unstable against CuO and Cu, though the real one is stable.", "Without a U, r²SCAN can turn an insulating oxide or halide with moments into a metal.", "The magnetic orders were compared without spin–orbit coupling, which is strong on Ru, and can change which is lowest.", "r²SCAN can give a metal moments that are too large, or that the real one lacks, and can choose the wrong order."], "caution": "Some of these results are doubtful; see the notes after them.", "values": {"formation_energy_eV_per_atom": -0.905, "energy_above_hull_meV_per_atom": 119, "cohesive_energy_eV_per_atom": 4.25, "band_gap_eV": 0.0, "states_at_fermi_level_per_eV_per_atom": 0.07, "unenhanced_sommerfeld_coefficient_mJ_per_K2_per_mol_of_atoms": 0.16, "density_g_per_cm3": 6.96, "volume_Å3_per_atom": 12.71, "magnetic_order": "ferrimagnetic", "kind_of_order_is_decided_in_this_method": true, "net_moment_μB_per_formula_unit": 1.0, "formation_energy_with_spin_orbit_eV_per_atom": -0.867, "band_gap_with_spin_orbit_eV": 0.0, "states_at_fermi_level_with_spin_orbit_per_eV_per_atom": 0.07, "dimensions_of_bonding": 3, "is_polar": false, "nearest_neighbours_Å": {"Cu–O": 1.87, "Ru–O": 1.92, "Bi–O": 2.13}, "neighbours": {"Bi": "4 O (2 at 2.13 and 2 at 2.25 Å) [BiO₄, all to one side, with angles of 71, 82, 93 and 160°]", "Cu": "4 O at 1.87 to 1.98 Å [CuO₄, with angles of 93 to 139°]", "Ru": "6 O (2 at 1.92, 2 at 1.96 and 2 at 1.97 Å) [RuO₆ octahedron, angles 81 to 97°]", "O1": "1 Cu at 1.93 Å, 1 Ru at 1.97 Å and 1 Bi at 2.13 Å", "O2": "1 Cu at 1.88 Å, 1 Ru at 1.96 Å (Cu–O–Ru 137°) and 1 Bi at 2.25 Å", "O3": "2 Cu at 1.87 and 1.98 Å and 1 Ru at 1.92 Å"}, "shortest_distances_of_other_pairs_Å": {"Cu–Ru": 3.21, "Bi–Ru": 3.27, "Cu–Cu": 3.31, "Bi–Cu": 3.34}, "lowest_mixture_of_other_formulas": [{"formula": "BiRuO4", "space_group": "P2_1/c", "share_of_atoms": 0.6, "formation_energy_eV_per_atom": -1.193, "structure_is_from": "Alexandria"}, {"formula": "CuO", "space_group": "C2/c", "share_of_atoms": 0.4, "formation_energy_eV_per_atom": -0.771, "structure_is_from": "the Materials Project"}], "energy_above_that_mixture_meV_per_atom": 119}, "structure": {"cell": {"a": 8.82, "b": 10.56, "c": 5.463, "beta": 91.75}, "sites": [["Bi", "4e", 0, 0.1418, 0.25], ["Cu", "8f", 0.1978, 0.4111, 0.3044], ["Ru", "4e", 0, 0.6881, 0.25], ["O", "8f", 0.1087, 0.2941, 0.0686], ["O", "8f", 0.1249, 0.179, 0.6075], ["O", "8f", 0.1428, 0.4368, 0.6492]], "relaxed_in": "r²SCAN", "before_relaxation": {"source": "a calculated one from the Alexandria database", "space_group": "C2/c", "cell": {"a": 9.602, "b": 9.529, "c": 5.611, "beta": 96.29}, "sites": [["Bi", "4e", 0, 0.0995, 0.25], ["Cu", "8f", 0.1743, 0.4104, 0.3028], ["Ru", "4e", 0, 0.7181, 0.25], ["O", "8f", 0.1078, 0.2694, 0.0675], ["O", "8f", 0.1178, 0.1184, 0.6323], ["O", "8f", 0.1232, 0.4151, 0.6369]]}}, "notes_on_the_results": {"notes": ["DFT reaches this structure both by itself and after a learned potential has taken the relaxation's first steps. No distortion of lower symmetry was looked for, except any that an order of spins or orbitals brings, so the crystal may be unstable against one.", "The states at the Fermi level are averaged over about 0.1 eV. Its bands overlap so little that this average may be what gives it most of them, so they and the Sommerfeld coefficient are only rough.", "The crystal's relaxation moved far from the starting structure.", "Through its 4 O, Bi shares edges with 2 Ru, and corners with 4 Cu. Through its 4 O, Cu shares corners with 2 Bi, 2 Cu (Cu–O–Cu 119°) and 4 Ru. Through its 6 O, Ru shares edges with 2 Bi, and corners with 8 Cu.", "The formation energy is relative to rhombohedral Bi, fcc Cu, hcp Ru and O₂ molecules.", "It has no gap, as the valence and conduction bands overlap, by at least 0.08 eV.", "With spin–orbit coupling it has no gap, as the valence and conduction bands, of both spins together, overlap by at least 0.08 eV. Without it there is none, as they overlap by at least 0.08 eV. The two overlaps come from different k-points, so a change in them needn't all be the coupling's."]}, "run_times": {"relaxation_and_ground_state": ["The learned potential PET-MAD, first guess at the structure, which DFT may not use (20 atoms): 12 s on 4 vCPUs (AMD EPYC).", "r²SCAN single point (20 atoms, 48 k-points, spin-polarised): 6.6 min on 4 vCPUs (AMD EPYC).", "r²SCAN relaxation, 6 runs (spin-polarised): from 12 s (20 atoms, 54 k-points, 2 steps) to 2.0 min (40 atoms, 84 k-points, 11 steps) on 16 vCPUs (AMD EPYC), summing to 5.1 min.", "r²SCAN single point (20 atoms, 36 k-points, spin-polarised): 26 s on 4 vCPUs (AMD EPYC).", "r²SCAN single point, 30 runs: from 7 s (20 atoms, 120 k-points, light settings) to 3.0 min (40 atoms, 210 k-points, spin-polarised) on 16 vCPUs, summing to 14 min.", "r²SCAN single point with band energies, 4 runs (20 atoms, 420 k-points, spin-polarised): from 36 s (bands at 15 k-points) to 73 s (bands at 271 k-points) on 16 vCPUs (AMD EPYC), summing to 3.2 min.", "r²SCAN single point with density of states (20 atoms, 90 k-points, 720-point k-mesh for the density of states, spin-polarised): 74 s on 16 vCPUs (AMD EPYC).", "r²SCAN+SOC single point with density of states (20 atoms, 90 k-points, 720-point k-mesh for the density of states): 2.0 min on 16 vCPUs (AMD EPYC).", "r²SCAN+SOC single point with band energies (20 atoms, 90 k-points, bands at 20 k-points): 49 s on 16 vCPUs (AMD EPYC).", "Together these used 7.6 vCPU-hours."]}}